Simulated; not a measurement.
{"formula": "C12H8Br2CoN4", "space_group": "Pnnm", "property": "Bader charges", "method": {"name": "r²SCAN+rVV10, with Bader's analysis of the density", "program": "our DFT code", "known_error": "In our tests on over 100 crystals, our DFT code's and VASP's mean charges of an element differed by 0.01 e in the median, and by about 0.3 e at most, in perchlorates, where our DFT code's match a calculation with all the electrons."}, "notes": ["Sites are numbered by element in the order of the structure's list, and are given only where an element's atoms differ by 0.05 e or more.", "A Bader charge is not an oxidation state: in a salt it's usually smaller, and in an alloy it also counts how the atoms share the space.", "Our own script averages the atoms' charges, and gives any maximum of the density on a bond between two like atoms of a non-metal or metalloid to those atoms.", "The remaining notes are on the crystal's structure and ground state.", "Without a U, the gap in r²SCAN+rVV10 of a compound with moments on an open d shell can be several times too narrow.", "r²SCAN+rVV10 can choose the wrong magnetic order, or give one to a crystal that really has none."], "caution": "The crystal's structure or ground state is in some doubt; see the notes after the results.", "values": {"mean_charges_e": {"Co": 1.18, "C": 0.36, "N": -1.3, "H": 0.11, "Br": -0.61}, "charges_of_unlike_sites_e": {"C1": 0.94, "C2": 0.59, "C3": 0.09, "C4": 0.01, "C5": 0.53, "C6": 0.01, "N1": -1.26, "N2": -1.34, "H1": 0.1, "H2": 0.15, "H3": 0.12, "H4": 0.08}, "mean_basin_volumes_Å3": {"Co": 10.6, "C": 10.7, "N": 18.6, "H": 5.8, "Br": 32.9}}, "structure": {"cell": {"a": 6.844, "b": 26.759, "c": 3.696}, "sites": [["Co", "2a", 0, 0, 0], ["C", "4g", 0.0601, 0.2003, 0], ["C", "4g", 0.009, 0.8878, 0], ["C", "4g", 0.0801, 0.839, 0], ["C", "4g", 0.282, 0.831, 0], ["C", "4g", 0.3195, 0.9201, 0], ["C", "4g", 0.4013, 0.8727, 0], ["N", "4g", 0.1843, 0.2296, 0], ["N", "4g", 0.1257, 0.9276, 0], ["H", "4g", 0.1461, 0.1048, 0], ["H", "4g", 0.3406, 0.7935, 0], ["H", "4g", 0.4104, 0.9532, 0], ["H", "4g", 0.4415, 0.1314, 0], ["Br", "4g", 0.2597, 0.529, 0]], "relaxed_in": "r²SCAN+rVV10", "starting_structure": "a measured one from the Crystallography Open Database"}, "ground_state": {"method": "r²SCAN+rVV10", "program": "our DFT code", "energy_above_hull_meV_per_atom": 286, "magnetic_order": "ferromagnetic", "kind_of_order_is_decided_in_this_method": false}, "notes_on_the_results": {"notes": ["The basins leave out 4% of the cell, where the density is under 0.001 electrons per bohr³.", "The remaining notes are on the crystal's structure and ground state.", "The crystal's relaxation moved far from the starting structure.", "Its volume ends 6% smaller than in the measured structure from which it began. The calculation leaves out thermal and zero-point expansion.", "An atom of Co has a shortest bond of 2.12 Å, against 2.33 in the starting structure.", "The magnetic order is undecided, since the lowest states are too close to rank with confidence."]}, "run_times": {"this_property": ["Our DFT code, r²SCAN+rVV10 single point with Bader charges (54 atoms, 56 k-points, spin-polarised): 91 s on 16 vCPUs (AMD EPYC)."]}}